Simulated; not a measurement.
{"formula": "Ba2CaSe3", "space_group": "P-3m1", "property": "effective masses", "method": {"name": "r²SCAN+rVV10 without spin–orbit coupling or phonons, as the bare bands' conductivity masses, averaged over each edge's carriers at 300 K", "program": "The DFT code and BoltzTraP2 26.3.1", "known_error": "In our tests against HSE06 with spin–orbit coupling, r²SCAN's mean masses were 8% off for the electrons of 12 semiconductors and 13% off for the holes of nine, which were mostly too light."}, "notes": ["A carrier's mass is the harmonic mean over directions.", "The distance to the next band is the least at one k-point, among the states within 0.1 eV of the edge.", "The remaining notes are on the crystal's structure and ground state.", "The gap in r²SCAN+rVV10 is typically 20 to 30% too narrow, by our tests."], "structure": {"cell": {"a": 4.502, "c": 11.091}, "sites": [["Ba", "2d", "1/3", "2/3", 0.322], ["Ca", "1a", 0, 0, 0], ["Se", "1b", 0, 0, 0.5], ["Se", "2d", "1/3", "2/3", 0.856]], "relaxed_in": "r²SCAN+rVV10", "starting_structure": "a calculated one from the Open Quantum Materials Database"}, "values": {"electron_mass_mₑ": 0.42, "electron_density_of_states_mass_mₑ": 1.0, "effective_density_of_conduction_states_at_300_K_per_cm3": 2.6e+19, "conduction_bottom_at": "M", "distance_to_the_next_conduction_band_eV": 1.42, "hole_mass_mₑ": 0.83, "hole_masses_by_direction_mₑ": {"in the ab plane": 0.92, "along c": 0.69}, "hole_density_of_states_mass_mₑ": 0.83, "effective_density_of_valence_states_at_300_K_per_cm3": 1.9e+19, "valence_top_at": "Γ", "distance_to_the_next_valence_band_eV": 0.03}, "ground_state": {"method": "r²SCAN+rVV10", "program": "dft", "energy_above_hull_meV_per_atom": 37, "magnetic_order": "none"}, "run_times": {"this_property": ["r²SCAN+rVV10 single point with band energies (6 atoms, 50 k-points, bands at 31 k-points): 9 s on 4 vCPUs (AMD EPYC).", "r²SCAN+rVV10 single point with band energies, 5 runs (6 atoms, 50 k-points): from 7 s (bands at 176 k-points) to 15 s (bands at 320 k-points) on 16 vCPUs (AMD EPYC), summing to 47 s.", "BoltzTraP2, band interpolation and Boltzmann transport (6 atoms, 5 bands, 686 irreducible k-points): 20 s on 4 vCPUs (AMD EPYC).", "Together these used 14 vCPU-minutes."]}}